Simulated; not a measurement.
{"step": "cyclo[C(CH3)N(CH3)SiH2N(CH3)]* → SiH2N(C(CH3)(NCH3))(CH3)*", "face": "NiSi(010)", "about": "Part of a network of reactions for the thermal atomic layer deposition of NiSi on itself. The slab was cut from the crystal at rev-vdW-DF2's lattice (a = 5.156, b = 3.364, c = 5.600 Å), and is 6.7 Å thick, with its lowest 40% of atoms held and Ni and Si outermost. In rev-vdW-DF2 its surface energy is 16% above that of the lowest face that was tried, (111), at chemical potentials midway between those of the film's equilibria with its two neighbouring solids. In rev-vdW-DF2's tests of this slab with Cl, CO and an adatom, a finer k-mesh than the energies' moved an energy of adsorption by up to 0.01 eV (0.9%), a wider cell (where the site was the same) by 0.05 eV (3.9%), and more held layers by 0.03 eV (2.3%), where the percentages are of those energies' mean size. Large adsorbates in the wide cell also shift the top atoms sideways, by up to 0.5 Å, which those tests don't cover. ", "method": "Plane-wave PAW DFT in our DFT code. rev-vdW-DF2 made the structures and vibrations, from starts that learned potentials proposed, and r²SCAN+rVV10, optB88-vdW and RPBE are single points on those structures. optB88-vdW is close kin to rev-vdW-DF2, so their agreement shows little, and RPBE has no dispersion, so it binds large fragments too weakly. A star marks what is adsorbed. Each fragment is alone in its cell on a clean face, where a film that grows is crowded and rough. Energies are electronic, with no zero-point energy unless they say so. The slab is Ni40Si40, with its lowest 32 atoms held, in a cell of 1.16 nm² by 25 Å, with a dipole correction. Its k-mesh is 2×2 shifted for structures and 3×3 shifted for energies, which are extrapolated from a Gaussian smearing of 0.2 eV. Each energy had a search for lower electronic states. rev-vdW-DF2's also tested for a magnet, and the other methods have spin only where it found one. Wavenumbers are with the slab held still, so by the reduced mass the stretch of a bond to one of its atoms is too low, by up to about half where that atom is much the lighter. Reactants and products are each at their lowest found, and apart, from runs that aren't among those timed here. Atoms count as bonded within 1.22 times the sum of their covalent radii plus 0.1 Å, and hollows of different stacking aren't told apart.", "search": "The learned potential PET-MAD began 18 scans and 40 guesses with the bonds half made, and refined the lowest, which it also tried at 24 other places. Another learned potential climbed from 32 copies of the lowest tops. DFT tried 3 of the lowest paths, and a lower one may exist. Moves between sites and conformers are taken to be faster than the step. One calculator jumped between all these structures, which is the likely cause of any warning on its trajectory's energy.", "known_errors": ["Against 15 barriers of small molecules on Ru, Rh, Ir and NiAl, derived from measurements (three are those of functionals that match molecular beams, one of them RPBE), the mean absolute error was 0.41 eV (46% of the mean size) in rev-vdW-DF2, 0.50 (55%) in r²SCAN+rVV10, 0.35 (39%) in optB88-vdW and 0.16 (18%) in RPBE. On average rev-vdW-DF2 put the 7 from the gas 0.56 eV (77%) too low, the 5 splittings on the surface 0.29 eV (31%) too low and the 3 recombinations 0.28 eV (22%) too high. In rev-vdW-DF2, 29 differences between them of over 0.2 eV (0.87 on average) were 58% off, and 86% had the right sign. So rev-vdW-DF2 missed our pass mark (0.2 eV and 25%, with differences under 50% off and 85% right in sign). RPBE met it. Trends between faces are barely tested. No measured case had a halogen, a precursor or a large ligand, or was on Mo or a silicide.", "A random 162 steps were searched again on PET-MAD alone, about three times as hard and from another seed. In rev-vdW-DF2 its top was over 0.1 eV lower (about 14% of a typical barrier) in 24, and that much higher in 11. Only 10 of the lower ones were converged saddles that lead to the products, and those were at most 0.5 eV lower.", "As a test of the program alone, VASP made r²SCAN+rVV10 single points on the same structures for 1099 steps of smaller fragments without spin. Its barriers differed from our DFT code's by a mean 0.004 eV (0.6% of their mean size), and by at most 0.03."], "outcome": "The top is a saddle that was converged on DFT's forces, with a negative curvature along its mode. DFT relaxations from its two sides gave the structures before and after it. Those could stop at 0.05 eV/Å, so either may be a shelf and no true minimum.", "top_above_the_reactants_eV": {"rev-vdW-DF2": 0.46, "r²SCAN+rVV10": 0.51, "optB88-vdW": 0.42, "RPBE": 0.44, "range": "0.09 eV, 20% of their mean size (0.09 eV without RPBE)"}, "reaction_energy_eV": {"rev-vdW-DF2": -0.09, "r²SCAN+rVV10": -0.17, "optB88-vdW": -0.12, "RPBE": -0.06, "range": "0.11 eV, 100% of their mean size (0.08 eV without RPBE)", "signs": "agree"}, "rates": {"about": "By transition-state theory, at kT/h over the highest in free energy of the top and the two sides, with no tunnelling, diffusion or count of equivalent paths. Where two fragments meet, a constant is per site, and is to be multiplied by both coverages. The adsorbate's atoms vibrate harmonically on a rigid slab, with imaginary modes and those under 50 cm⁻¹ raised to that, which understates the entropy of what is loosely bound.", "°C": [200, 300, 400], "forward": {"rev-vdW-DF2_zero_point_change_to_the_top_eV": -0.04, "rev-vdW-DF2_prefactor_over_the_top_at_300_°C_per_s": "1.4e+13", "log10_rate_constant_per_s": {"rev-vdW-DF2": [8.7, 9.5, 10.1], "r²SCAN+rVV10": [8.2, 9.1, 9.7], "optB88-vdW": [9.1, 9.8, 10.4], "RPBE": [8.9, 9.7, 10.3], "range": [0.9, 0.7, 0.7], "range_without_RPBE": [0.9, 0.7, 0.7]}}, "backward": {"rev-vdW-DF2_zero_point_change_to_the_top_eV": -0.04, "rev-vdW-DF2_prefactor_over_the_top_at_300_°C_per_s": "1.4e+13", "log10_rate_constant_per_s": {"rev-vdW-DF2": [7.7, 8.7, 9.4], "r²SCAN+rVV10": [6.3, 7.5, 8.4], "optB88-vdW": [7.7, 8.7, 9.4], "RPBE": [8.2, 9.1, 9.8], "range": [1.9, 1.6, 1.4], "range_without_RPBE": [1.4, 1.2, 1.0]}}}, "in_rev-vdW-DF2": {"apart": {"cyclo[C(CH3)N(CH3)SiH2N(CH3)]*": "C to 1 Si; N to 1 Ni; Si to 2 Ni and 1 Si; H to 1 Ni; N to 1 Si", "SiH2N(C(CH3)(NCH3))(CH3)*": "N to 1 Si; C to 1 Si; N to 1 Ni; Si to 1 Ni and 1 Si; H to 1 Ni"}, "along_the_path": {"before": {"eV_against_the_top_on_the_structures_mesh": -0.18, "parting_Si11–N14_Å": 1.99, "bonded": "C to 1 Si; Si to 2 Ni; H to 1 Ni; N to 1 Si"}, "top": {"eV_against_the_top_on_the_structures_mesh": 0.0, "parting_Si11–N14_Å": 2.67, "bonded": "C to 1 Si; Si to 2 Ni; H to 1 Ni; N to 1 Si"}, "after": {"eV_against_the_top_on_the_structures_mesh": -0.02, "parting_Si11–N14_Å": 3.0, "bonded": "C to 1 Si; Si to 2 Ni; H to 1 Ni; N to 1 Si"}}, "at_the_top": {"bonds_to_the_slab_Å": {"C5–Si(s)": [2.07], "Si11–Ni(s)": [2.26, 2.39], "H13–Ni(s)": [1.7], "N14–Si(s)": [1.77]}, "own_bonds_Å": {"C1–C5": 1.53, "C5–N6": 1.44, "N6–C7": 1.45, "N6–Si11": 1.77, "Si11–H12": 1.5, "Si11–H13": 1.62, "C5–N14": 1.47, "N14–C15": 1.47}, "bader_charge_e": -1.01, "bader_charges_e": {"C1": 0.01, "C5": 0.2, "N6": -1.39, "C7": 0.34, "Si11": 2.03, "N14": -1.43, "C15": 0.32}, "work_function_eV": {"clean": 5.01, "with_it": 4.2}, "d_band_centre_of_the_bonded_atoms_when_clean_eV": -1.77, "largest_move_of_a_slab_atom_Å": 0.34, "wavenumbers_cm-1": "40i 105 113 136 146 160 178 204 235 259 274 293 306 334 367 412 445 492 652 672 707 759 831 908 1015 1035 1058 1070 1078 1096 1113 1162 1181 1206 1342 1390 1391 1404 1405 1423 1427 1440 1449 1533 2104 2722 2899 2903 2958 2959 2970 2978 3012 3026", "structure_Å": "C1 0.00 0.00 2.79; H2 -0.28 0.32 3.81; H3 0.71 0.73 2.37; H4 0.53 -0.96 2.86; C5 -1.24 -0.11 1.89; N6 -2.30 -0.88 2.49; C7 -1.97 -2.21 2.95; H8 -1.23 -2.18 3.77; H9 -2.87 -2.72 3.32; H10 -1.53 -2.84 2.14; Si11 -3.90 -0.48 1.85; H12 -4.70 0.20 2.91; H13 -4.50 -1.99 1.84; N14 -1.83 1.20 1.60; C15 -1.98 2.12 2.73; H16 -2.34 1.60 3.64; H17 -1.03 2.63 2.97; H18 -2.72 2.90 2.47; Si(s) -0.56 -0.86 0.09; Ni(s) -4.79 0.64 -0.06; Ni(s) -4.33 -1.90 0.15; Si(s) -2.59 1.58 0.06"}}, "run_times": ["a search for a fragment's poses with the learned potential PET-MAD (98 atoms): 706 s on 16 vCPUs (AMD EPYC).", "a search for a step's saddles with the learned potential PET-MAD (98 atoms): 854 s on 16 vCPUs (AMD EPYC).", "rev-vdW-DF2 search for a saddle and its ends in our DFT code, with the learned potential PET-MAD choosing the steps, 2 runs (98 atoms): 318 to 2,942 s each on 16 vCPUs (AMD EPYC, Intel Xeon).", "rev-vdW-DF2 relaxation of a slab in our DFT code (80 atoms): 40 s on 16 vCPUs (Intel Xeon).", "rev-vdW-DF2 single point on a slab in our DFT code, with a search for lower electronic states, 3 runs (80 to 98 atoms): 38 to 614 s each on 16 vCPUs (Intel Xeon).", "r²SCAN+rVV10 single point on a slab in our DFT code, with a search for lower electronic states, 2 runs (80 to 98 atoms): 215 to 477 s each on 16 vCPUs (AMD EPYC, Intel Xeon).", "optB88-vdW single point on a slab in our DFT code, with a search for lower electronic states, 2 runs (80 to 98 atoms): 35 to 56 s each on 16 vCPUs (AMD EPYC).", "RPBE single point on a slab in our DFT code, with a search for lower electronic states, 2 runs (80 to 98 atoms): 28 to 60 s each on 16 vCPUs (AMD EPYC).", "searches for saddles and their ends with a learned potential, and not DFT (98 atoms): 29 s on one shared H100.", "rev-vdW-DF2 force constants of an adsorbate by finite differences in our DFT code, 3 runs (98 atoms): 654 to 1,027 s each on 16 vCPUs (AMD EPYC, Intel Xeon)."]}